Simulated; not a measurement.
{"formula": "Y6Sb3TeSe2", "space_group": "C2/m", "property": "optical response and colour of a metal", "method": {"name": "r²SCAN+rVV10", "program": "dft", "known_error": "In our tests on 21 metals, its reflectance near 633 nm missed the measured one by 4 percentage points in the median, but by 19 to 28 in copper, TiN and AuAl₂, and in an earlier test by 38 in VN."}, "notes": ["The spectrum is that of independent particles, without local fields or spin–orbit coupling. The free electrons' damping isn't calculated, but taken as 0.1 eV. The transitions between bands are smeared by 0.1 eV, and their lifetimes, which would smooth peaks and dips, are left out.", "A reflectance is a flat surface's at normal incidence, and the colour is that of its mirror reflection in daylight. They and ε are means over polarisations. The film is free-standing and has that mean ε, and the sunlight is AM1.5G. The sphere is far smaller than the wavelength, and a value for a range is a mean over photon energy.", "The lowest plasmon is taken as the first energy at which ε₁ rises through zero with an ε₂ under 2, or under 5 if that zero is sharp. The strongest peak of energy loss can lie far higher."], "structure": {"cell": {"a": 18.561, "b": 4.274, "c": 8.525, "beta": 102.79}, "sites": [["Y", "4i", 0.1695, 0, 0.0787], ["Y", "4i", 0.1714, 0, 0.5926], ["Y", "4i", 0.4951, 0, 0.2407], ["Sb", "2a", 0, 0, 0], ["Sb", "4i", 0.3366, 0, 0.6678], ["Te", "2c", 0, 0, 0.5], ["Se", "4i", 0.3318, 0, 0.1653]], "relaxed_in": "r²SCAN+rVV10", "starting_structure": "a calculated one from the Alexandria database"}, "values": {"unscreened_plasma_energy_of_free_electrons_eV": 3.91, "least_unscreened_plasma_energy_over_polarisations_eV": 3.63, "polarisation_of_plasmon_and_onset": "in the direction in which the crystal conducts best", "lowest_plasmon_eV": 1.4, "interband_onset_eV": null, "width_of_clear_window_above_plasmon_eV": 0.0, "reflectance_percent": {"450 nm": 33, "550 nm": 29, "633 nm": 24, "650 nm": 23}, "permittivity_at_633_nm": {"ε1": 6.1, "ε2": 4.4}, "interband_ε2": {"0.5 eV": 14, "0.75 eV": 4.0, "1 eV": 1.9, "1.25 eV": 1.3, "1.5 eV": 2.7, "2 eV": 4.4, "3 eV": 8.9, "5 eV": 9.0}, "colour_CIELAB": {"L*": 60, "a*": -3, "b*": -6, "C*": 7}, "sunlight_absorbed_by_an_opaque_piece_percent": 58, "daylight_through_a_10_nm_film_percent": 53, "width_of_hyperbolic_range_eV": 0.0, "absorption_of_a_small_sphere_in_water_um2_per_um3": {"400 to 700 nm": 12, "700 to 1350 nm": 18}, "mean_interband_ε2_from_800_to_2500_nm": 3.5}, "ground_state": {"method": "r²SCAN+rVV10", "program": "dft", "energy_above_hull_meV_per_atom": 21, "magnetic_order": "none"}, "notes_on_the_results": {"notes": ["The free electrons' plasma energy is 3.91 eV (4.3 at 5° from a, 3.8 along b and 3.6 nearly perpendicular to the ab plane). The plasmon is given for light polarised in the direction in which the crystal conducts best. With the transitions between bands, the lowest plasmon lies at 1.40 eV, where that polarisation's ε₁ rises through zero and ε₂, with the free electrons' part, is 2.4. With such a loss a zero counts only if its width is under a fifth of its energy, and this one's width is 0.26 eV, which depends on the assumed damping.", "Up to 8 eV, the mean ε₂ of the transitions between bands has a local peak of 9.0 at 5.1 eV. For light polarised in the direction in which the crystal conducts best, the ε₂ of the transitions between bands is already over 1 at 0.3 eV, the lowest energy that is looked at, so no onset is given. It is over 1 at the plasmon, so no clear window, in which it would stay under 1, opens there.", "Between 0.5 and 5 eV, a small sphere of it in water absorbs with its most prominent peak at 1.25 eV, where its cross-section for each volume is 63 μm² per μm³ and ε is −3.2 + 1.9i for the polarisation that absorbs most. The sphere's plasmon needs ε₁ near −3.5 and a small ε₂.", "From 5.69 eV to 6.46 eV, ε₁ is negative for one polarisation and positive for another. But to count as hyperbolic it has to be larger in size than ε₂ in both, and no such range is 0.05 eV wide. Within that stretch it comes nearest at 6.31 eV, where ε is −0.60 + 7.4i along b and 0.66 + 7.5i at 37° from a."]}, "run_times": {"this_property": ["r²SCAN+rVV10 single point with independent-particle optics (12 atoms, 200 k-points, 100-point k-mesh for the optics, 201 bands, k·p interpolation between the k-points): 83 s on 16 vCPUs (AMD EPYC)."]}}